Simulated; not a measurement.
{"formula": "Zn", "space_group": "P6_3/mmc", "property": "sound speeds, the Debye temperature, and rough estimates of the thermal conductivity", "method": {"name": "Christoffel's equation for sound, starting from the crystal as relaxed in SCAN", "program": "VASP 6.6.1", "run_in": "SCAN", "by_quantity": ["Debye temperature, longitudinal speed of sound, transverse speed of sound: SCAN, from the elastic constants"], "in_general": "The elastic constants, from strained cells in the ground state's own method, give the speeds and the Debye temperature. Cahill's model gives the conductivity of a glass, and Slack's formula a rough one for the crystal, with no scattering calculated and the anharmonicity guessed from Poisson's ratio. In our test on 51 measured crystals, with r²SCAN's elastic constants, Slack's was typically off by a factor of 2.6, either way. The ground state's own program gives the stresses. Our own scripts fit the elastic constants to them, and apply the published formulas."}, "values": {"longitudinal_sound_speed_of_a_polycrystal_in_km/s": 4.3, "shear_sound_speed_of_a_polycrystal_in_km/s": 2.47, "Debye_mean_of_the_sound_speeds_in_km/s": 2.61, "highest_sound_speed_in_any_direction_in_km/s": 5.48, "lowest_sound_speed_in_any_direction_in_km/s": 1.82, "acoustic_impedance_of_a_polycrystal_in_MRayl": 32.9, "Debye_temperature_from_the_elastic_constants_in_K": 320, "least_lattice_thermal_conductivity_at_300_K_by_Cahill's_model_in_W/(m_K)": 0.81, "lattice_thermal_conductivity_at_300_K_by_Slack's_formula_in_W/(m_K)": null}, "structure": {"cell": {"a": 2.575, "c": 4.952}, "sites": [["Zn", "2c", "1/3", "2/3", 0.25]], "relaxed_in": "SCAN", "starting_structure": "a measured one from the Crystallography Open Database"}, "notes_on_the_results": {"notes": ["Sound, from the elastic constants by VASP's SCAN: in a polycrystal 4.30 km/s lengthwise and 2.47 in shear, from a bulk modulus of 79.1 GPa, a shear modulus of 46.7 GPa and a density of 7.64 g/cm³. Its acoustic impedance is 32.9 MRayl.", "The three waves' speeds in km/s are 5.48, 3.32 and 2.27 along a; 2.82, 2.27 and 2.27 along c. Over all directions they range from 1.82 to 5.48.", "Debye temperature: 320 K, from a mean speed of 2.61 km/s, which is over the single crystal's directions and weights the slowest waves most.", "Cahill's model gives 0.81 W/(m K) at 300 K for the conductivity that its lattice would have as a glass, which is roughly the least that it could have.", "In SCAN it is a metal, whose electrons carry and scatter heat, so Slack's estimate is left out."]}, "run_times": {"this_calculation": ["The learned potential PET-OMat, finite-difference Hessian to precondition DFT's relaxation, 4 runs (2 atoms): 1 to 11 s each on 4 vCPUs (Intel Xeon), summing to 22 s.", "VASP, SCAN relaxation in a fixed cell for the elastic constants, 2 runs (2 atoms, 17,408 k-points, 1 step): 79 s to 2.1 min each on 16 vCPUs.", "VASP, SCAN relaxation in a fixed cell for the elastic constants, 2 runs (2 atoms, 17,408 k-points): 13 min (4 steps) and 15 min (6 steps) on 32 vCPUs.", "Together these used 16 vCPU-hours."]}}